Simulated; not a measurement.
{"formula": "KFe3Cl8", "space_group": "C2/m", "property": "a calculation that gave no result", "of": {"calculation": "a sum over the Fermi surface"}, "method": {"name": "a sum over the Fermi surface, for the crystal as relaxed in r²SCAN+U+rVV10 (U = 2.5 eV on Fe)", "program": "dft"}, "notes": ["The remaining notes are on the crystal's structure and ground state.", "r²SCAN+U+rVV10 can choose the wrong magnetic order, or give one to a crystal that really has none."], "caution": "The crystal's structure or ground state is in some doubt; see the notes after the results.", "structure": {"cell": {"a": 9.848, "b": 7.113, "c": 8.886, "beta": 97.12}, "sites": [["K", "2a", 0, 0, 0], ["Fe", "2c", 0, 0, 0.5], ["Fe", "4i", 0.386, 0, 0.7171], ["Cl", "4i", 0.2447, 0, 0.4947], ["Cl", "4i", 0.3127, 0, 0.9428], ["Cl", "8j", 0.0237, 0.2425, 0.7064]], "relaxed_in": "r²SCAN+U+rVV10 (U = 2.5 eV on Fe)", "starting_structure": "a calculated one from the Alexandria database"}, "ground_state": {"method": "r²SCAN+U+rVV10", "program": "dft", "energy_above_hull_meV_per_atom": 81, "magnetic_order": "ferrimagnetic", "kind_of_order_is_decided_in_this_method": false}, "notes_on_the_results": {"notes": ["The sums over the Fermi surface didn't settle. Its pockets are too small for the densest k-meshes that were used.", "The remaining notes are on the crystal's structure and ground state.", "The magnetic order is undecided, since the lowest states are too close to rank with confidence.", "The ground state's Fermi level lies about 0.1 eV above a gap of about 0.5 eV, with 1 electron between them for every 12 atoms, and about 0.1 eV below a gap of about 1.5 eV, with 1 hole between them for every 12 atoms.", "The crystal comes out as a metal with its U, which suits insulators: a U favours moments, and an order of charges or orbitals that would open a gap can be missed."]}, "run_times": {"this_calculation": ["r²SCAN+U+rVV10 single point with band energies, 29 runs (12 atoms, 324 k-points, spin-polarised): from 34 s (bands at 78 k-points) to 2.7 min (bands at 660 k-points) on 16 vCPUs, summing to 39 min.", "BoltzTraP2, band interpolation and Boltzmann transport, 4 runs (12 atoms, 2 bands): from 2 s (78 irreducible k-points) to 9 s (1,378 irreducible k-points) on 4 vCPUs (AMD EPYC), summing to 16 s.", "BoltzTraP2, band interpolation and Boltzmann transport, 2 runs (12 atoms, 2 bands): 33 s (3,961 irreducible k-points) and 6.0 min (11,374 irreducible k-points) on 32 vCPUs (AMD EPYC).", "Together these used 14 vCPU-hours."]}}